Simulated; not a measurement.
{"formula": "La2NiRh4Sb3", "space_group": "P-4m2", "property": "relaxed structure and formation energy", "method": {"name": "r²SCAN", "program": "dft", "known_error": "On magnetic metals in our tests, it missed measured formation enthalpies by 0.08 eV per atom and volumes by 2% on average. Its competing phases and elements may have used any of our builds. Put on one zero, their energies agreed within 0.13 meV per atom in nine of ten, but about one magnetic run in fifty ended in another state."}, "notes": ["A learned potential took the relaxation's first steps, and DFT finished it. No distortion of lower symmetry was looked for, except any that an order of spins or orbitals brings, so the crystal may be unstable against one.", "The values with spin–orbit coupling rest on a further run, with no atom moved and the spins started along c. All the others leave it out.", "The hull is built from a list of measured and predicted phases of these elements, in the same method. Most of those were relaxed by a learned potential and then loosely by DFT, which in a few left the potential's cell as it was.", "In our tests the cohesive energies of 22 transition metals missed by 0.4 eV per atom on average, and a compound carries its elements' errors in proportion.", "The states at the Fermi level are averaged over about 0.1 eV.", "A label such as Rh1 counts that element's sites, in the structure's order.", "The formation energy is relative to double hcp La, ferromagnetic fcc Ni, fcc Rh and rhombohedral Sb.", "Our list of phases has no other structure of this formula, so none was compared.", "r²SCAN can give a metal moments that are too large, or that the real one lacks, and can choose the wrong order."], "caution": "Some of these results are doubtful; see the notes after them.", "structure": {"cell": {"a": 4.398, "c": 10.65}, "sites": [["La", "2g", 0, 0.5, 0.2376], ["Ni", "1a", 0, 0, 0], ["Rh", "1c", 0.5, 0.5, 0.5], ["Rh", "1d", 0, 0, 0.5], ["Rh", "2g", 0, 0.5, 0.8775], ["Sb", "1b", 0.5, 0.5, 0], ["Sb", "2g", 0, 0.5, 0.6364]], "relaxed_in": "r²SCAN", "before_relaxation": {"source": "a calculated one from the Alexandria database", "space_group": "P-4m2", "cell": {"a": 4.385, "c": 10.875}, "sites": [["La", "2g", 0, 0.5, 0.2336], ["Ni", "1a", 0, 0, 0], ["Rh", "1c", 0.5, 0.5, 0.5], ["Rh", "1d", 0, 0, 0.5], ["Rh", "2g", 0, 0.5, 0.8725], ["Sb", "1b", 0.5, 0.5, 0], ["Sb", "2g", 0, 0.5, 0.6359]]}}, "values": {"formation_energy_eV_per_atom": -0.81, "energy_above_hull_meV_per_atom": 12, "cohesive_energy_eV_per_atom": 5.0, "band_gap_eV": 0.0, "states_at_fermi_level_per_eV_per_atom": 0.66, "unenhanced_sommerfeld_coefficient_mJ_per_K2_per_mol_of_atoms": 1.55, "density_g_per_cm3": 8.97, "volume_Å3_per_atom": 20.6, "magnetic_order": "ferromagnetic", "kind_of_order_is_decided_in_this_method": false, "net_moment_μB_per_formula_unit": 0.81, "formation_energy_with_spin_orbit_eV_per_atom": -0.807, "band_gap_with_spin_orbit_eV": 0.0, "states_at_fermi_level_with_spin_orbit_per_eV_per_atom": 0.66, "dimensions_of_bonding": 3, "is_polar": false, "nearest_neighbours_Å": {"Ni–Rh": 2.56, "Rh–Sb": 2.56, "La–Rh": 3.34}, "neighbours": {"La": "8 Rh (4 at 3.34 and 4 at 3.56 Å), 2 Ni at 3.35 Å and 6 Sb (2 at 3.35 and 4 at 3.39 Å)", "Ni": "4 Rh at 2.56 Å, 4 Sb at 3.11 Å and 4 La at 3.35 Å [distorted cuboctahedron]", "Rh1 and Rh2": "4 Sb at 2.64 Å, 4 Rh at 3.11 Å and 4 La at 3.56 Å", "Rh3": "2 Ni at 2.56 Å, 3 Sb (2 at 2.56 and 1 at 2.57 Å) and 4 La at 3.34 Å", "Sb1": "4 Rh at 2.56 Å, 4 Ni at 3.11 Å and 4 La at 3.35 Å", "Sb2": "5 Rh (1 at 2.57 and 4 at 2.64 Å) and 4 La at 3.39 Å"}, "lowest_mixture_of_other_formulas": [{"formula": "LaRh3Sb2", "space_group": "C2/m", "share_of_atoms": 0.6, "formation_energy_eV_per_atom": -0.821, "structure_is_from": "Alexandria"}, {"formula": "LaRhSb", "space_group": "Pnma", "share_of_atoms": 0.3, "formation_energy_eV_per_atom": -1.1, "structure_is_from": "the Materials Project"}, {"formula": "Ni", "share_of_atoms": 0.1}], "energy_above_that_mixture_meV_per_atom": 12}, "notes_on_the_results": {"notes": ["The magnetic order is undecided, since the lowest states are too close to rank with confidence."]}, "run_times": {"relaxation_and_ground_state": ["The learned potential PET-OMat, first guess at the structure, which DFT may not use (10 atoms): 12 s on 4 vCPUs (AMD EPYC).", "r²SCAN single point, 3 runs (10 atoms): from 27 s (64 k-points, spin-polarised) to 68 s (256 k-points, spin-polarised, light settings) on 4 vCPUs, summing to 2.1 min.", "r²SCAN single point, 9 runs (spin-polarised): from 25 s (10 atoms, 432 k-points) to 4.7 min (40 atoms, 128 k-points) on 16 vCPUs (AMD EPYC), summing to 11 min.", "r²SCAN relaxation, 2 runs (spin-polarised, 5 steps): 25 s (10 atoms, 196 k-points) and 2.9 min (40 atoms, 60 k-points) on 16 vCPUs (AMD EPYC).", "r²SCAN single point (20 atoms, 128 k-points, spin-polarised, light settings): 4.2 min on 16 vCPUs (AMD EPYC).", "r²SCAN single point with band energies (10 atoms, 512 k-points, bands at 121 k-points, spin-polarised): 40 s on 16 vCPUs (AMD EPYC).", "r²SCAN single point with density of states (10 atoms, 147 k-points, 1,176-point k-mesh for the density of states, spin-polarised): 22 s on 16 vCPUs (AMD EPYC).", "r²SCAN+SOC single point with density of states (10 atoms, 147 k-points, 1,176-point k-mesh for the density of states): 66 s on 16 vCPUs (AMD EPYC).", "Together these used 5.6 vCPU-hours."]}}